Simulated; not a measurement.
{"formula": "Ca2PdO4", "space_group": "Pbam", "property": "point defect", "of": {"defect": "Pd on Ca's site"}, "method": {"name": "HSE06 supercell at one k-point, with the atoms held where r²SCAN left them after a search in PBEsol, and corrected for its size", "program": "VASP 6.6.1, with our DFT code for the band gap and the permittivities, and pydefect 0.10.1 for the correction"}, "notes": ["Charges from +4 to 0 were calculated, in a supercell of 84 atoms whose images lie 11.0 Å apart. There, at one mean-value k-point, away from Γ, VASP relaxed 16 defect structures with PBEsol, and then, with r²SCAN, the best at each charge that the defect held. A relaxation stops, often at its first step in the second functional, once it is predicted to gain under 4 meV more in the first or 8 meV in the second, and that gain is counted. One that runs out of steps may have up to 50 meV left. The size correction (after Kumagai and Oba) uses a static permittivity of 11.3 to 13.7 by axis.", "Each charge's spin was chosen at a k-point that splits degenerate levels, and in PBEsol unless another came close there, so a higher one may be the true one. Only the nearest neighbours are listed, so longer bonds may be left out.", "In such a compound of Pd, HSE06's gap may be too wide as well as too narrow, and the levels' depths err with it."], "caution": "Some of these results are doubtful; see the notes after them.", "values": {"host_band_gap_eV": 2.44, "stable_charges": [1, 0], "further_charges_may_be_stable": true, "transition_levels": [{"charges": "+1/0", "above_valence_band_eV": 1.31, "below_conduction_band_eV": 1.13}]}, "structure": {"cell": {"a": 5.756, "b": 9.422, "c": 3.204}, "sites": [["Ca", "4g", 0.0825, 0.3151, 0], ["Pd", "2b", 0, 0, 0.5], ["O", "4g", 0.213, 0.0488, 0], ["O", "4h", 0.1334, 0.8029, 0.5]], "relaxed_in": "r²SCAN", "starting_structure": "a calculated one from the Open Quantum Materials Database"}, "ground_state": {"method": "r²SCAN", "program": "our DFT code", "energy_above_hull_meV_per_atom": 0, "magnetic_order": "none"}, "notes_on_the_results": {"notes": ["VASP then ran HSE06 on three of the defect's structures and on the perfect cell, with the atoms held. Those are the states that were stable in r²SCAN or might become so, with any other spin that lay lowest in PBEsol but that neither of the two could hold, and the hybrid hasn't tested any other charge. The valence-band top is the perfect cell's highest level, moved by r²SCAN's step from its k-point to the true top, and the gap of 2.4 eV is HSE06's by our DFT code.", "As the Fermi level rises through the gap, the defect's charge goes from +1 to 0. (+1/0) lies 1.31 eV above the valence-band top and 1.13 eV below the conduction-band bottom. No negative state was found to be stable in the gap.", "Counting from the valence-band top, the study from r²SCAN's energies, in the same gap, has (+2/+1) at 0.30 eV; (+1/0) at 1.37 eV.", "At a charge of +1, with one unpaired electron and 62% of the atoms' spin on one Pd, it has 5 O at 2.05 to 2.22 Å, where Ca had 7 O at 2.29 to 2.62 Å (of which 2 O are now 2.91 Å away), and lies 0.5 Å off the site. At a charge of 0, it has 5 O at 2.07 to 2.54 Å, where Ca had 7 O at 2.29 to 2.62 Å (of which 2 O are now 2.81 to 2.95 Å away), and lies 0.4 Å off the site.", "At a charge of +2, HSE06 leaves a force of 2.2 eV/Å, net of any in the perfect cell, on an atom of a localised state that misses being stable by 0.46 eV, so that state might gain up to some tenths of an eV by relaxing.", "Where Pd has a partly filled d or f shell, its levels are less sure, since its structures and spins come from semilocal functionals, and a hybrid too can misplace such a shell. No run was made at a negative charge, since the search stops where PBEsol shows no level of the defect's own for more electrons, so such a state isn't ruled out.", "The remaining notes are on the crystal's structure and ground state.", "In our tests on compounds of Rh, Ir, Pd, Pt or Au with oxygen or a halogen, so narrow a gap in r²SCAN was typically 45 to 65% narrower than HSE06's, which may itself be too wide."], "on_the_method": {"known_error": "This sort of defect wasn't checked systematically, but donors' levels deeper than 0.1 eV were 0.3 eV from measured ones on average, and anion vacancies' 0.5 eV."}}, "run_times": {"this_property": ["Our DFT code, r²SCAN single point (14 atoms, 60 k-points): 8 s on 4 vCPUs (AMD EPYC).", "Our DFT code, HSE06 single point with band energies (14 atoms, 135 k-points, bands at 3 k-points): 88 s on 16 vCPUs (AMD EPYC).", "Our DFT code, r²SCAN single point with band energies (14 atoms, 135 k-points, bands at 4 k-points): 10 s on 4 vCPUs (AMD EPYC).", "Our DFT code, r²SCAN DFPT Γ-point phonons, permittivity and Born charges with their ground state (14 atoms, 120 k-points, further k-points of its own for the field's response): 54 s on 16 vCPUs (AMD EPYC).", "pydefect, finite-size charge corrections, 15 runs: 2 to 3 s each on 4 vCPUs, summing to 31 s.", "Its runs, timed or not, include those on the perfect crystal, and the semilocal search for the defect's structures."]}}